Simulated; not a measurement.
{"conductor": "ZrSi2 (C49)", "space_group": "Cmcm (63)", "shape": "a free-standing wire along [100]", "atoms_in_the_bare_cut's_repeat": "Zr10Si20", "nominal_diameter_nm_at_r²SCAN's_lattice": 1.32, "series": ["The wires of ZrSi2 (C49) along [100]", "Conductors' bare wires of about 1.25 nm in diameter"], "about": "The ballistic conductance counts the channels that are open along the current, with the atoms at rest. It's the most that this perfect periodic structure could pass, with ideal contacts, and isn't a resistivity: a real line conducts far less once it's longer than a mean free path, and roughness can scatter its surface's states most.", "method": "Plane-wave PAW DFT in VASP, in r²SCAN, PBEsol, RPBE and PBEsol+SOC, at 450 eV, with the datasets Si and Zr_sv, about 11 Å of vacuum and no dipole correction. The structure is r²SCAN's, and in PBEsol and RPBE it's scaled evenly to that method's own bulk volume, without being relaxed again. PBEsol+SOC adds spin–orbit coupling to PBEsol's converged potential, without further self-consistency. The self-consistent run, which gives the work function, has a Gaussian smearing of 0.06 eV, and k-points that span 60 Å or more. In its fixed potential we took the bands and their slopes at 54 k-points in r²SCAN, on a mesh that is 3 times as fine near the Fermi level. Our own script then continued each level linearly across its cell of that mesh, found the chemical potential at 300 K, and averaged the number of open channels over the electrons' energies. The bulk's values are calculated likewise, along the same direction. The nominal diameter and cross-section are those of a cylinder that holds the conductor's atoms at the bulk's mean volume for an atom. The excess energy is at 0 K, over as much of the bulk crystal as its atoms make. 1 fΩ m² is 10⁻¹⁵ Ω m², and one quantum is 77.5 µS.", "structure_found_by": "Of the round cuts of about this diameter through the crystal, we took the one that breaks the fewest bonds for its girth and keeps near the formula, by a count of bonds and not by DFT. It keeps r²SCAN's bulk lattice along its axis, in the shortest repeat. PBEsol relaxed all its atoms, both as cut and from a shaken start with no symmetry. The shaken one ended no lower, to within 9 meV, so r²SCAN then relaxed the other. Longer repeats and other packings weren't searched, so it needn't be the lowest form, and a real wire might reconstruct or break up. r²SCAN's relaxation has 0.1 eV of smearing, and k-points that span 80 Å or more. With those it also tried a start with parallel moments and one with mixed signs. No moment of 0.1 μB stayed that lowers the cell by 3 meV, so the final runs start with no spin. r²SCAN was also searched again with its final run's settings, from parallel and mixed moments, and the lowest settled state is taken if it's over 3 meV lower, in that method alone and with no further relaxation.", "tests": "Our sums gave free electrons' exact conductance within 1% in one, two and three dimensions, but they can miscount at a node or a small gap, usually upwards, unless the mesh there is very fine. Several metals' bulk conductances are within about 1% of those that a second code, our DFT code, gave by another method, and CoSi's and CuAl2's within 3%. A finer mesh moved most tested bulks' by at most about 1%. In six wires, of Cu, Ru, Mo, NiAl, CoSi and NbAs, a cutoff of 600 eV, 5 Å more vacuum or denser k-points in the self-consistent run moved r²SCAN's conductance by at most 1.3%, its excess energy by 0.2% and its work function by 0.09 eV (2%). Two other settings matter more. ", "lab_check": "The conductance hasn't been checked against measurements. The work functions missed our check, on 24 clean faces of ten elements, in films of 1.5 nm or more, against Derry, Kern and Worth's recommended values (as arXiv:1902.07811 quotes them). On average r²SCAN's were 0.28 eV (5.9%) off, PBEsol's 0.20 eV (4.2%) and RPBE's 0.41 eV (8.7%), mostly too low, where our mark was 5%. Their changes between faces were 38 to 43% off, against a mark of 35%, though about 89% had the right sign.", "doubts": ["Some of these results are doubtful; see the notes after them."], "results": {"r²SCAN": {"ballistic_conductance_along": {"[100]": {"in_quanta_of_2e2_over_h": 3.99, "per_area_of_the_cross_section_per_fOhm_m2": 0.227, "the_bulk's_per_fOhm_m2": 0.332, "over_the_bulk's": 0.684, "quanta_with_the_chemical_potential_shifted_by_eV": {"-0.2": 5.05, "-0.1": 3.14, "+0.1": 4.59, "+0.2": 5.71}, "conductivity_over_the_bulk's_if_all_states_had_one_lifetime": 0.253}}, "density_of_states_at_the_chemical_potential_per_eV_and_atom_of_the_conductor": 0.384, "the_bulk's_density_of_states": 0.206, "work_function_eV": 4.24, "excess_energy_eV_per_atom": 0.553, "excess_energy_per_nominal_surface_J_m2": 1.74}, "PBEsol": {"lengths_scaled_by": 0.9918, "ballistic_conductance_along": {"[100]": {"in_quanta_of_2e2_over_h": 3.67, "per_area_of_the_cross_section_per_fOhm_m2": 0.212, "the_bulk's_per_fOhm_m2": 0.34, "over_the_bulk's": 0.624, "quanta_with_the_chemical_potential_shifted_by_eV": {"-0.2": 4.82, "-0.1": 3.29, "+0.1": 4.92, "+0.2": 5.76}, "conductivity_over_the_bulk's_if_all_states_had_one_lifetime": 0.249}}, "density_of_states_at_the_chemical_potential_per_eV_and_atom_of_the_conductor": 0.395, "the_bulk's_density_of_states": 0.217, "work_function_eV": 4.25, "excess_energy_eV_per_atom": 0.592, "excess_energy_per_nominal_surface_J_m2": 1.9}, "RPBE": {"lengths_scaled_by": 1.0066, "ballistic_conductance_along": {"[100]": {"in_quanta_of_2e2_over_h": 3.81, "per_area_of_the_cross_section_per_fOhm_m2": 0.214, "the_bulk's_per_fOhm_m2": 0.341, "over_the_bulk's": 0.628, "quanta_with_the_chemical_potential_shifted_by_eV": {"-0.2": 5.75, "-0.1": 3.25, "+0.1": 4.71, "+0.2": 5.65}, "conductivity_over_the_bulk's_if_all_states_had_one_lifetime": 0.241}}, "density_of_states_at_the_chemical_potential_per_eV_and_atom_of_the_conductor": 0.404, "the_bulk's_density_of_states": 0.232, "work_function_eV": 4.09, "excess_energy_eV_per_atom": 0.481, "excess_energy_per_nominal_surface_J_m2": 1.49}, "PBEsol+SOC": {"lengths_scaled_by": 0.9918, "ballistic_conductance_along": {"[100]": {"in_quanta_of_2e2_over_h": 3.73, "per_area_of_the_cross_section_per_fOhm_m2": 0.216, "the_bulk's_per_fOhm_m2": 0.34, "over_the_bulk's": 0.636, "quanta_with_the_chemical_potential_shifted_by_eV": {"-0.2": 4.85, "-0.1": 3.36, "+0.1": 4.91, "+0.2": 5.74}, "conductivity_over_the_bulk's_if_all_states_had_one_lifetime": 0.251}}, "density_of_states_at_the_chemical_potential_per_eV_and_atom_of_the_conductor": 0.395, "the_bulk's_density_of_states": 0.218}}, "agreement_on_the_conductance_per_area": {"[100]": {"range_across_methods_as_percent_of_their_mean": 7, "it_is": "below the bulk's in every method"}}, "inside_the_wire": {"about": "In r²SCAN. The shares of the conductance along [100] weigh each state by its projections on the atoms' spheres, which favour d orbitals.", "a_bond_joins_atoms_of_the_ideal_cut_within_A": 3.27, "percent_of_the_bulk's_bonds_lost": 20, "mean_change_in_a_bond's_length_percent": -0.8, "widest_distance_across_between_nuclei_A": 11.8, "percent_of_atoms_that_lost_a_bond": 57, "percent_of_the_conductance_on_those": 77}, "structure_in_r²SCAN": {"repeat_A": [[3.689, 0.0, 0.0]], "currents'_directions": {"[100]": [1.0, 0.0, 0.0]}, "atoms_A": [["Si", 1.844, 5.954, 9.386], ["Zr", 0.0, 4.137, 10.311], ["Zr", 0.0, 7.706, 10.223], ["Si", 0.0, 5.956, 12.417], ["Si", 1.844, 3.98, 8.142], ["Zr", 0.0, 5.735, 7.161], ["Si", 1.844, 4.153, 12.451], ["Si", 1.844, 7.724, 7.663], ["Si", 1.844, 7.749, 12.378], ["Si", 1.844, 2.225, 9.677], ["Si", 1.844, 9.5, 9.418], ["Si", 0.0, 2.293, 12.485], ["Zr", 0.0, 2.134, 7.443], ["Zr", 1.844, 5.992, 14.563], ["Si", 0.0, 9.58, 12.345], ["Zr", 0.0, 9.638, 7.31], ["Si", 1.844, 6.293, 4.933], ["Si", 0.0, 4.528, 4.387], ["Zr", 0.0, 0.469, 10.434], ["Si", 0.0, 7.864, 5.283], ["Si", 1.844, 0.269, 8.36], ["Si", 0.0, 4.142, 15.268], ["Zr", 1.844, 2.464, 14.556], ["Si", 1.844, 0.607, 12.567], ["Zr", 0.0, 11.304, 10.22], ["Si", 0.0, 7.867, 15.168], ["Si", 1.844, 3.681, 5.769], ["Zr", 1.844, 9.531, 14.424], ["Si", 1.844, 11.502, 8.164], ["Si", 1.844, 11.273, 12.367]]}, "notes_on_the_results": {"doubts": ["An atom moved by 1.5 Å from the ideal cut, so this has partly rebuilt itself, and may no longer have the named faces or the crystal's packing."]}, "run_times": ["r²SCAN relaxation of a bulk crystal, in VASP, 2 runs (6 atoms): 143 to 250 s each on 16 vCPUs (AMD EPYC, Intel Xeon).", "r²SCAN bands of a bulk crystal, in VASP (6 atoms): 4,991 s on 32 vCPUs (AMD EPYC).", "PBEsol relaxation of a bulk crystal, in VASP, 2 runs (6 atoms): 55 to 274 s each on 16 vCPUs (AMD EPYC, Intel Xeon).", "PBEsol bands of a bulk crystal, in VASP (6 atoms): 1,603 s on 32 vCPUs (Intel Xeon).", "RPBE relaxation of a bulk crystal, in VASP, 2 runs (6 atoms): 57 to 218 s each on 16 vCPUs (AMD EPYC, Intel Xeon).", "RPBE bands of a bulk crystal, in VASP (6 atoms): 1,637 s on 32 vCPUs (AMD EPYC).", "PBEsol bands with spin–orbit coupling of a bulk crystal, in VASP (6 atoms): 8,973 s on 32 vCPUs (Intel Xeon).", "PBEsol relaxation of a wire, in VASP, which ended unfinished, 2 runs (30 atoms): 1,630 to 1,926 s each on 32 vCPUs (AMD EPYC, Intel Xeon).", "PBEsol relaxation of a wire, in VASP, 2 runs (30 atoms): 322 to 349 s each on 32 vCPUs (Intel Xeon).", "r²SCAN relaxation of a wire, in VASP (30 atoms): 1,910 s on 32 vCPUs (AMD EPYC).", "r²SCAN single point of a wire, in VASP, 4 runs (30 atoms): 1,447 to 2,816 s each on 32 vCPUs (AMD EPYC, Intel Xeon).", "r²SCAN bands of a wire, in VASP (30 atoms): 2,814 s on 32 vCPUs (AMD EPYC).", "r²SCAN single point of a bulk crystal, in VASP (6 atoms): 413 s on 16 vCPUs (AMD EPYC).", "PBEsol bands of a wire, in VASP (30 atoms): 1,221 s on 32 vCPUs (AMD EPYC).", "PBEsol single point of a bulk crystal, in VASP (6 atoms): 188 s on 16 vCPUs (AMD EPYC).", "RPBE bands of a wire, in VASP (30 atoms): 1,327 s on 32 vCPUs (Intel Xeon).", "RPBE single point of a bulk crystal, in VASP (6 atoms): 163 s on 16 vCPUs (AMD EPYC).", "PBEsol bands with spin–orbit coupling of a wire, in VASP (30 atoms): 4,877 s on 32 vCPUs (Intel Xeon)."]}